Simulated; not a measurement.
{"material": "amorphous Zr₀.₇Si₀.₃O₂ on 4H-SiC", "family": "amorphous insulators on GaN and silicon carbide", "design": {"channel": "4H-SiC", "host": "Zr", "guest": "Si", "share": 0.3, "nitrogen": 0}, "what": "one periodic stack of amorphous Zr₀.₇Si₀.₃O₂ and 4H-SiC(0001), with two interfaces", "formula": "Zr23C120H24O78Si130", "method": "Quenched from the melt with the learned potential PET-MAD, and partly relaxed in r²SCAN with the channel's inner planes held. The barriers use this stack's line-up, HSE06 edges for the channel, and dielectric-dependent PBE0 edges for the vibrating glass. The channel is two mirrored halves, whose backs are capped with hydrogen and face each other across a gap.", "check_against_measurements": {"summary": "Barriers for holes were compared with 18 photoemission values from three groups, mostly of simple oxides on GaN. A change of insulator within one group's values was 0.63 eV off, against 1.03 eV for predicting no change, but among the metal oxides alone it was hardly better than predicting no change. Barriers for electrons failed the same check (1.6 eV off, no better than no change), and oxynitrides, the interface's own dipole and the other properties are unchecked.", "properties": {"barrier for holes": {"bar": "missed, with an error in a change of 0.63 eV, where 0.5 was allowed and predicting no change gives 1.03", "least_change_taken_as_resolved": "0.65 eV"}}, "failed": {"barrier for electrons": "an error in a change of 1.63 eV, against a bar of 0.50 and 1.60 for predicting no change"}}, "known_limit": "Against 12 measured cases on GaN and SiC, ten of this method's conduction edges were within about 0.8 eV, as often high as low. MgO's was about 3 eV too low, and that of an oxide of Al and Ti 1.5 eV too high. So a change in the barrier for electrons between insulators was no better than predicting none.", "caveats": ["By our own rule, a cell is partly crystallised if its cations' strongest Bragg peak is over half a perfect crystal's. Glassy ones have 0.15 to 0.4 of it, and some lie between.", "The hybrid's gaps of these glasses can miss those of real films by about 2 eV either way. Silica's is 9.9 eV against a measured 8.9 (Afanas'ev and Stesmans, 2000), and MgO's barriers on GaN are 2.3 eV for holes and 0.1 for electrons, against a measured 1.2 and 2.8 (Supardan and colleagues, 2019)."], "quench_ps": 13.8, "partly_crystallised": false, "strongest_bragg_peak_of_the_cations": 0.273, "barriers_ev": {"electrons": 0.587, "holes": 2.5}, "r2scan_gap_at_one_k_point_ev": 2.541, "largest_force_left_ev_angstrom": 0.119, "structure_from_learned_potential": {"lattice_angstrom": [[9.228, 5.328, 0.0], [-9.228, 5.328, 0.0], [0.0, 0.0, 44.263]], "sites_fractional": [["Si", 0.0022, 0.5012, 0.62], ["Si", 0.1626, 0.8329, 0.6197], ["Si", 0.0043, 0.9988, 0.621], ["Si", 0.1697, 0.3344, 0.6189], ["Si", 0.33, 0.6712, 0.6177], ["Si", 0.3319, 0.1666, 0.6198], ["Si", 0.4974, 0.5086, 0.6187], ["Si", 0.6646, 0.8375, 0.6199], ["Si", 0.5015, 0.0031, 0.6186], ["Si", 0.6663, 0.3345, 0.6195], ["Si", 0.8356, 0.6752, 0.6205], ["Si", 0.8314, 0.1685, 0.6197], ["C", 0.1639, 0.6688, 0.6044], ["C", 0.3322, 0.9995, 0.6057], ["C", 0.1658, 0.1669, 0.6052], ["C", 0.3305, 0.5031, 0.604], ["C", 0.4994, 0.8361, 0.6043], ["C", 0.4994, 0.3382, 0.6065], ["C", 0.6669, 0.6706, 0.6058], ["C", 0.8359, 0.0019, 0.6069], ["C", 0.6668, 0.1692, 0.6038], ["C", 0.8337, 0.5037, 0.6068], ["C", 0.0005, 0.8354, 0.6043], ["C", 0.0008, 0.3332, 0.6059], ["Si", 0.1659, 0.6672, 0.5621], ["Si", 0.3328, 0.9995, 0.5627], ["Si", 0.166, 0.1662, 0.5625], ["Si", 0.3326, 0.5002, 0.5618], ["Si", 0.5, 0.834, 0.5621], ["Si", 0.4999, 0.3342, 0.5629], ["Si", 0.6669, 0.6674, 0.5627], ["Si", 0.8341, 0.0003, 0.5632], ["Si", 0.6667, 0.167, 0.5619], ["Si", 0.8335, 0.5009, 0.5631], ["Si", 0.0001, 0.8337, 0.5623], ["Si", 0.0001, 0.3331, 0.5627], ["C", 0.1667, 0.5, 0.5481], ["C", 0.3333, 0.8333, 0.5481], ["C", 0.1667, 1.0, 0.5481], ["C", 0.3333, 0.3333, 0.5481], ["C", 0.5, 0.6667, 0.5481], ["C", 0.5, 0.1667, 0.5481], ["C", 0.6667, 0.5, 0.5481], ["C", 0.8333, 0.8333, 0.5481], ["C", 0.6667, 1.0, 0.5481], ["C", 0.8333, 0.3333, 0.5481], ["C", 0.0, 0.6667, 0.5481], ["C", 0.0, 0.1667, 0.5481], ["Si", 0.1667, 0.5, 0.5054], ["Si", 0.3333, 0.8333, 0.5054], ["Si", 0.1667, 1.0, 0.5054], ["Si", 0.3333, 0.3333, 0.5054], ["Si", 0.5, 0.6667, 0.5054], ["Si", 0.5, 0.1667, 0.5054], ["Si", 0.6667, 0.5, 0.5054], ["Si", 0.8333, 0.8333, 0.5054], ["Si", 0.6667, 1.0, 0.5054], ["Si", 0.8333, 0.3333, 0.5054], ["Si", 0.0, 0.6667, 0.5054], ["Si", 0.0, 0.1667, 0.5054], ["C", 0.1667, 0.6667, 0.4911], ["C", 0.3333, 0.0, 0.4911], ["C", 0.1667, 0.1667, 0.4911], ["C", 0.3333, 0.5, 0.4911], ["C", 0.5, 0.8333, 0.4911], ["C", 0.5, 0.3333, 0.4911], ["C", 0.6667, 0.6667, 0.4911], ["C", 0.8333, 0.0, 0.4911], ["C", 0.6667, 0.1667, 0.4911], ["C", 0.8333, 0.5, 0.4911], ["C", 0.0, 0.8333, 0.4911], ["C", 0.0, 0.3333, 0.4911], ["Si", 0.1667, 0.6667, 0.4485], ["Si", 0.3333, 0.0, 0.4485], ["Si", 0.1667, 0.1667, 0.4485], ["Si", 0.3333, 0.5, 0.4485], ["Si", 0.5, 0.8333, 0.4485], ["Si", 0.5, 0.3333, 0.4485], ["Si", 0.6667, 0.6667, 0.4485], ["Si", 0.8333, 0.0, 0.4485], ["Si", 0.6667, 0.1667, 0.4485], ["Si", 0.8333, 0.5, 0.4485], ["Si", 0.0, 0.8333, 0.4485], ["Si", 0.0, 0.3333, 0.4485], ["C", 1.0, 0.5, 0.4344], ["C", 0.1667, 0.8333, 0.4344], ["C", 0.0, 0.0, 0.4344], ["C", 0.1667, 0.3333, 0.4344], ["C", 0.3333, 0.6667, 0.4344], ["C", 0.3333, 0.1667, 0.4344], ["C", 0.5, 0.5, 0.4344], ["C", 0.6667, 0.8333, 0.4344], ["C", 0.5, 1.0, 0.4344], ["C", 0.6667, 0.3333, 0.4344], ["C", 0.8333, 0.6667, 0.4344], ["C", 0.8333, 0.1667, 0.4344], ["Si", 1.0, 0.5, 0.3916], ["Si", 0.1667, 0.8333, 0.3916], ["Si", 0.0, 0.0, 0.3916], ["Si", 0.1667, 0.3333, 0.3916], ["Si", 0.3333, 0.6667, 0.3916], ["Si", 0.3333, 0.1667, 0.3916], ["Si", 0.5, 0.5, 0.3916], ["Si", 0.6667, 0.8333, 0.3916], ["Si", 0.5, 1.0, 0.3916], ["Si", 0.6667, 0.3333, 0.3916], ["Si", 0.8333, 0.6667, 0.3916], ["Si", 0.8333, 0.1667, 0.3916], ["C", 0.1667, 0.6667, 0.3773], ["C", 0.3333, 0.0, 0.3773], ["C", 0.1667, 0.1667, 0.3773], ["C", 0.3333, 0.5, 0.3773], ["C", 0.5, 0.8333, 0.3773], ["C", 0.5, 0.3333, 0.3773], ["C", 0.6667, 0.6667, 0.3773], ["C", 0.8333, 0.0, 0.3773], ["C", 0.6667, 0.1667, 0.3773], ["C", 0.8333, 0.5, 0.3773], ["C", 0.0, 0.8333, 0.3773], ["C", 0.0, 0.3333, 0.3773], ["H", 0.1667, 0.6667, 0.3532], ["H", 0.3333, 0.0, 0.3532], ["H", 0.1667, 0.1667, 0.3532], ["H", 0.3333, 0.5, 0.3532], ["H", 0.5, 0.8333, 0.3532], ["H", 0.5, 0.3333, 0.3532], ["H", 0.6667, 0.6667, 0.3532], ["H", 0.8333, 0.0, 0.3532], ["H", 0.6667, 0.1667, 0.3532], ["H", 0.8333, 0.5, 0.3532], ["H", 0.0, 0.8333, 0.3532], ["H", 0.0, 0.3333, 0.3532], ["Si", 0.0032, 0.5028, 0.0007], ["Si", 0.1681, 0.834, 0.9996], ["Si", 0.0031, 0.9982, 0.9995], ["Si", 0.1699, 0.3366, 0.0004], ["Si", 0.3348, 0.6711, 0.9998], ["Si", 0.3349, 0.1706, 0.9991], ["Si", 0.5054, 0.5047, 0.9989], ["Si", 0.6681, 0.8356, 0.9992], ["Si", 0.5035, 0.0068, 0.9987], ["Si", 0.6719, 0.3383, 0.9999], ["Si", 0.8371, 0.6698, 0.0013], ["Si", 0.8423, 0.1697, 0.9995], ["C", 0.1694, 0.6694, 0.0145], ["C", 0.3353, 0.0031, 0.013], ["C", 0.1678, 0.1681, 0.0138], ["C", 0.3382, 0.5044, 0.0135], ["C", 0.5021, 0.8383, 0.0133], ["C", 0.5035, 0.3369, 0.0134], ["C", 0.6688, 0.6694, 0.0139], ["C", 0.8361, 0.0005, 0.0134], ["C", 0.6726, 0.1707, 0.013], ["C", 0.8359, 0.5023, 0.0145], ["C", 0.0031, 0.8341, 0.015], ["C", 0.0039, 0.3363, 0.0146], ["Si", 0.1673, 0.6673, 0.0569], ["Si", 0.3335, 0.0005, 0.0563], ["Si", 0.1667, 0.1666, 0.0566], ["Si", 0.3345, 0.5009, 0.0566], ["Si", 0.5002, 0.8344, 0.0564], ["Si", 0.5005, 0.3341, 0.0565], ["Si", 0.6666, 0.667, 0.0567], ["Si", 0.8337, 0.9999, 0.0564], ["Si", 0.6677, 0.1673, 0.0564], ["Si", 0.8336, 0.5002, 0.0571], ["Si", 0.0007, 0.8336, 0.0571], ["Si", 0.0006, 0.3336, 0.057], ["C", 0.1667, 0.5, 0.071], ["C", 0.3333, 0.8333, 0.071], ["C", 0.1667, 1.0, 0.071], ["C", 0.3333, 0.3333, 0.071], ["C", 0.5, 0.6667, 0.071], ["C", 0.5, 0.1667, 0.071], ["C", 0.6667, 0.5, 0.071], ["C", 0.8333, 0.8333, 0.071], ["C", 0.6667, 1.0, 0.071], ["C", 0.8333, 0.3333, 0.071], ["C", 0.0, 0.6667, 0.071], ["C", 0.0, 0.1667, 0.071], ["Si", 0.1667, 0.5, 0.1138], ["Si", 0.3333, 0.8333, 0.1138], ["Si", 0.1667, 1.0, 0.1138], ["Si", 0.3333, 0.3333, 0.1138], ["Si", 0.5, 0.6667, 0.1138], ["Si", 0.5, 0.1667, 0.1138], ["Si", 0.6667, 0.5, 0.1138], ["Si", 0.8333, 0.8333, 0.1138], ["Si", 0.6667, 1.0, 0.1138], ["Si", 0.8333, 0.3333, 0.1138], ["Si", 0.0, 0.6667, 0.1138], ["Si", 0.0, 0.1667, 0.1138], ["C", 0.1667, 0.6667, 0.128], ["C", 0.3333, 0.0, 0.128], ["C", 0.1667, 0.1667, 0.128], ["C", 0.3333, 0.5, 0.128], ["C", 0.5, 0.8333, 0.128], ["C", 0.5, 0.3333, 0.128], ["C", 0.6667, 0.6667, 0.128], ["C", 0.8333, 0.0, 0.128], ["C", 0.6667, 0.1667, 0.128], ["C", 0.8333, 0.5, 0.128], ["C", 0.0, 0.8333, 0.128], ["C", 0.0, 0.3333, 0.128], ["Si", 0.1667, 0.6667, 0.1707], ["Si", 0.3333, 0.0, 0.1707], ["Si", 0.1667, 0.1667, 0.1707], ["Si", 0.3333, 0.5, 0.1707], ["Si", 0.5, 0.8333, 0.1707], ["Si", 0.5, 0.3333, 0.1707], ["Si", 0.6667, 0.6667, 0.1707], ["Si", 0.8333, 0.0, 0.1707], ["Si", 0.6667, 0.1667, 0.1707], ["Si", 0.8333, 0.5, 0.1707], ["Si", 0.0, 0.8333, 0.1707], ["Si", 0.0, 0.3333, 0.1707], ["C", 1.0, 0.5, 0.1848], ["C", 0.1667, 0.8333, 0.1848], ["C", 0.0, 0.0, 0.1848], ["C", 0.1667, 0.3333, 0.1848], ["C", 0.3333, 0.6667, 0.1848], ["C", 0.3333, 0.1667, 0.1848], ["C", 0.5, 0.5, 0.1848], ["C", 0.6667, 0.8333, 0.1848], ["C", 0.5, 1.0, 0.1848], ["C", 0.6667, 0.3333, 0.1848], ["C", 0.8333, 0.6667, 0.1848], ["C", 0.8333, 0.1667, 0.1848], ["Si", 1.0, 0.5, 0.2275], ["Si", 0.1667, 0.8333, 0.2275], ["Si", 0.0, 0.0, 0.2275], ["Si", 0.1667, 0.3333, 0.2275], ["Si", 0.3333, 0.6667, 0.2275], ["Si", 0.3333, 0.1667, 0.2275], ["Si", 0.5, 0.5, 0.2275], ["Si", 0.6667, 0.8333, 0.2275], ["Si", 0.5, 1.0, 0.2275], ["Si", 0.6667, 0.3333, 0.2275], ["Si", 0.8333, 0.6667, 0.2275], ["Si", 0.8333, 0.1667, 0.2275], ["C", 0.1667, 0.6667, 0.2418], ["C", 0.3333, 0.0, 0.2418], ["C", 0.1667, 0.1667, 0.2418], ["C", 0.3333, 0.5, 0.2418], ["C", 0.5, 0.8333, 0.2418], ["C", 0.5, 0.3333, 0.2418], ["C", 0.6667, 0.6667, 0.2418], ["C", 0.8333, 0.0, 0.2418], ["C", 0.6667, 0.1667, 0.2418], ["C", 0.8333, 0.5, 0.2418], ["C", 0.0, 0.8333, 0.2418], ["C", 0.0, 0.3333, 0.2418], ["H", 0.1667, 0.6667, 0.266], ["H", 0.3333, 0.0, 0.266], ["H", 0.1667, 0.1667, 0.266], ["H", 0.3333, 0.5, 0.266], ["H", 0.5, 0.8333, 0.266], ["H", 0.5, 0.3333, 0.266], ["H", 0.6667, 0.6667, 0.266], ["H", 0.8333, 0.0, 0.266], ["H", 0.6667, 0.1667, 0.266], ["H", 0.8333, 0.5, 0.266], ["H", 0.0, 0.8333, 0.266], ["H", 0.0, 0.3333, 0.266], ["O", 0.3264, 0.5218, 0.9172], ["O", 0.9057, 0.6429, 0.848], ["O", 0.428, 0.437, 0.8665], ["O", 0.7661, 0.5398, 0.796], ["Zr", 0.1409, 0.5278, 0.9305], ["O", 0.008, 0.505, 0.9642], ["Zr", 0.356, 0.0016, 0.8085], ["Zr", 0.1642, 0.4021, 0.7439], ["O", 0.6457, 0.8395, 0.6563], ["O", 0.0941, 0.2769, 0.7822], ["O", 0.6534, 0.6328, 0.838], ["Si", 0.6655, 0.1696, 0.6704], ["O", 0.6153, 0.6689, 0.7093], ["O", 0.9835, 0.6758, 0.6997], ["O", 0.5799, 0.0739, 0.8267], ["Zr", 0.5311, 0.472, 0.733], ["Zr", 0.4589, 0.6711, 0.8014], ["O", 0.7748, 0.4001, 0.9036], ["O", 0.6524, 0.8623, 0.8063], ["Zr", 0.2015, 0.1238, 0.6936], ["O", 0.8335, 0.9564, 0.8528], ["Zr", 0.256, 0.2479, 0.797], ["O", 0.2093, 0.0576, 0.7778], ["O", 0.3005, 0.4629, 0.8167], ["O", 0.5624, 0.1725, 0.8801], ["O", 0.0841, 0.9128, 0.8873], ["Si", 0.5451, 0.6065, 0.8667], ["O", 0.6568, 0.4026, 0.8504], ["O", 0.3754, 0.1911, 0.8265], ["O", 0.8317, 0.8703, 0.7451], ["Zr", 0.5918, 0.184, 0.9303], ["O", 0.2366, 0.1968, 0.8977], ["O", 0.0103, 0.4589, 0.7901], ["O", 0.6537, 0.8257, 0.9624], ["Zr", 0.0145, 0.8889, 0.7618], ["O", 0.3116, 0.5356, 0.7022], ["O", 0.1322, 0.5814, 0.8389], ["O", 0.6636, 0.3112, 0.6563], ["O", 0.3355, 0.0869, 0.7177], ["Si", 0.3374, 0.4349, 0.6773], ["O", 0.0202, 0.501, 0.6561], ["O", 0.6785, 0.3488, 0.962], ["O", 0.7345, 0.138, 0.9134], ["O", 0.328, 0.9255, 0.8601], ["O", 0.5876, 0.8753, 0.7272], ["Zr", 0.4113, 0.2507, 0.871], ["Si", 0.7213, 0.3199, 0.8715], ["O", 0.5097, 0.3337, 0.9149], ["Zr", 0.8489, 0.468, 0.763], ["O", 0.3985, 0.3526, 0.6983], ["Zr", 0.4539, 0.0005, 0.7252], ["Zr", 0.3227, 0.3343, 0.9341], ["O", 0.8637, 0.1739, 0.9629], ["O", 0.1296, 0.2393, 0.718], ["O", 0.1947, 0.3363, 0.6567], ["O", 0.4772, 0.5329, 0.6555], ["Zr", 0.024, 0.0572, 0.8752], ["O", 0.1526, 0.8374, 0.8159], ["Zr", 0.5017, 0.7229, 0.931], ["Si", 0.7394, 0.1921, 0.8146], ["O", 0.3777, 0.8019, 0.8144], ["Zr", 0.1285, 0.6232, 0.6913], ["O", 0.1789, 0.344, 0.9634], ["Si", 0.9969, 0.8109, 0.6779], ["Si", 0.8908, 0.1769, 0.9267], ["O", 0.0133, 0.3314, 0.9129], ["Zr", 0.497, 0.9016, 0.859], ["Zr", 0.0191, 0.8404, 0.9346], ["O", 0.5757, 0.6556, 0.7639], ["O", 0.2946, 0.618, 0.7694], ["O", 0.871, 0.6846, 0.909], ["O", 0.8493, 0.7078, 0.6568], ["O", 0.1403, 0.82, 0.6573], ["O", 0.3373, 0.1874, 0.9623], ["O", 0.8099, 0.1716, 0.6565], ["O", 0.0177, 0.6994, 0.7649], ["O", 0.1566, 0.8258, 0.9626], ["Zr", 0.0837, 0.3757, 0.8245], ["O", 0.839, 0.6701, 0.964], ["O", 0.5111, 0.0304, 0.9618], ["O", 0.1167, 0.2097, 0.8412], ["O", 0.6095, 0.6448, 0.9014], ["O", 0.5229, 0.0204, 0.6559], ["O", 0.8225, 0.2932, 0.8468], ["O", 0.8514, 0.1319, 0.8103], ["O", 0.6437, 0.1514, 0.7059], ["Zr", 0.1071, 0.7464, 0.8636], ["O", 0.5007, 0.8639, 0.903], ["O", 0.931, 0.0597, 0.9132], ["O", 0.3634, 0.3758, 0.762], ["O", 0.5129, 0.5093, 0.9606], ["O", 0.3223, 0.159, 0.6557], ["O", 0.0365, 0.4777, 0.728], ["O", 0.0231, 0.9834, 0.658], ["O", 0.3242, 0.6799, 0.6545], ["O", 0.4737, 0.6992, 0.8544], ["O", 0.6871, 0.4336, 0.736], ["Si", 0.8186, 0.9615, 0.8161], ["O", 0.331, 0.6735, 0.9623], ["Zr", 0.1628, 0.6721, 0.7938], ["Zr", 0.7077, 0.5313, 0.9289], ["Zr", 0.4906, 0.7534, 0.6868], ["O", 0.1328, 0.6713, 0.9032], ["O", 0.7314, 0.2741, 0.7855], ["O", 0.4234, 0.9826, 0.769], ["O", 0.3332, 0.8043, 0.7049], ["Si", 0.7538, 0.5597, 0.8312], ["Si", 0.664, 0.7844, 0.7385], ["O", 0.0051, 0.9785, 0.9631], ["O", 0.0472, 0.9207, 0.7091], ["O", 0.9354, 0.9306, 0.8]]}, "structure_after_r2scan": {"lattice_angstrom": [[9.228, 5.328, 0.0], [-9.228, 5.328, 0.0], [0.0, 0.0, 44.263]], "sites_fractional": [["Si", 0.9998, 0.4983, 0.6194], ["Si", 0.1606, 0.83, 0.6193], ["Si", 0.0019, 0.9958, 0.6209], ["Si", 0.167, 0.3313, 0.6187], ["Si", 0.3277, 0.6681, 0.6176], ["Si", 0.3298, 0.1641, 0.6201], ["Si", 0.4948, 0.505, 0.6189], ["Si", 0.6624, 0.8341, 0.62], ["Si", 0.4993, 0.0005, 0.6184], ["Si", 0.6642, 0.3314, 0.6197], ["Si", 0.8331, 0.6715, 0.6202], ["Si", 0.829, 0.1661, 0.6198], ["C", 0.1623, 0.6663, 0.6042], ["C", 0.3304, 0.9976, 0.6059], ["C", 0.164, 0.1644, 0.6053], ["C", 0.3288, 0.5004, 0.6041], ["C", 0.4975, 0.8335, 0.6045], ["C", 0.4977, 0.3357, 0.6068], ["C", 0.6645, 0.6676, 0.606], ["C", 0.8338, 0.9997, 0.6073], ["C", 0.6649, 0.1669, 0.6038], ["C", 0.8314, 0.5008, 0.6068], ["C", 0.9983, 0.8326, 0.6042], ["C", 0.9986, 0.3304, 0.6059], ["Si", 0.1657, 0.6668, 0.562], ["Si", 0.3325, 0.9991, 0.5627], ["Si", 0.1657, 0.1657, 0.5626], ["Si", 0.3322, 0.4998, 0.5619], ["Si", 0.4996, 0.8335, 0.5621], ["Si", 0.4996, 0.3339, 0.563], ["Si", 0.6664, 0.6667, 0.5627], ["Si", 0.8337, 0.9999, 0.5632], ["Si", 0.6665, 0.1667, 0.562], ["Si", 0.833, 0.5004, 0.5631], ["Si", 0.9998, 0.8333, 0.5622], ["Si", 0.9997, 0.3324, 0.5626], ["C", 0.1667, 0.5, 0.5481], ["C", 0.3333, 0.8333, 0.5481], ["C", 0.1667, 1.0, 0.5481], ["C", 0.3333, 0.3333, 0.5481], ["C", 0.5, 0.6667, 0.5481], ["C", 0.5, 0.1667, 0.5481], ["C", 0.6667, 0.5, 0.5481], ["C", 0.8333, 0.8333, 0.5481], ["C", 0.6667, 1.0, 0.5481], ["C", 0.8333, 0.3333, 0.5481], ["C", 0.0, 0.6667, 0.5481], ["C", 0.0, 0.1667, 0.5481], ["Si", 0.1667, 0.5, 0.5054], ["Si", 0.3333, 0.8333, 0.5054], ["Si", 0.1667, 1.0, 0.5054], ["Si", 0.3333, 0.3333, 0.5054], ["Si", 0.5, 0.6667, 0.5054], ["Si", 0.5, 0.1667, 0.5054], ["Si", 0.6667, 0.5, 0.5054], ["Si", 0.8333, 0.8333, 0.5054], ["Si", 0.6667, 1.0, 0.5054], ["Si", 0.8333, 0.3333, 0.5054], ["Si", 0.0, 0.6667, 0.5054], ["Si", 0.0, 0.1667, 0.5054], ["C", 0.1667, 0.6667, 0.4911], ["C", 0.3333, 0.0, 0.4911], ["C", 0.1667, 0.1667, 0.4911], ["C", 0.3333, 0.5, 0.4911], ["C", 0.5, 0.8333, 0.4911], ["C", 0.5, 0.3333, 0.4911], ["C", 0.6667, 0.6667, 0.4911], ["C", 0.8333, 0.0, 0.4911], ["C", 0.6667, 0.1667, 0.4911], ["C", 0.8333, 0.5, 0.4911], ["C", 0.0, 0.8333, 0.4911], ["C", 0.0, 0.3333, 0.4911], ["Si", 0.1667, 0.6667, 0.4485], ["Si", 0.3333, 0.0, 0.4485], ["Si", 0.1667, 0.1667, 0.4485], ["Si", 0.3333, 0.5, 0.4485], ["Si", 0.5, 0.8333, 0.4485], ["Si", 0.5, 0.3333, 0.4485], ["Si", 0.6667, 0.6667, 0.4485], ["Si", 0.8333, 0.0, 0.4485], ["Si", 0.6667, 0.1667, 0.4485], ["Si", 0.8333, 0.5, 0.4485], ["Si", 0.0, 0.8333, 0.4485], ["Si", 0.0, 0.3333, 0.4485], ["C", 1.0, 0.5, 0.4344], ["C", 0.1667, 0.8333, 0.4344], ["C", 0.0, 0.0, 0.4344], ["C", 0.1667, 0.3333, 0.4344], ["C", 0.3333, 0.6667, 0.4344], ["C", 0.3333, 0.1667, 0.4344], ["C", 0.5, 0.5, 0.4344], ["C", 0.6667, 0.8333, 0.4344], ["C", 0.5, 1.0, 0.4344], ["C", 0.6667, 0.3333, 0.4344], ["C", 0.8333, 0.6667, 0.4344], ["C", 0.8333, 0.1667, 0.4344], ["Si", 1.0, 0.5, 0.3916], ["Si", 0.1667, 0.8333, 0.3916], ["Si", 0.0, 0.0, 0.3916], ["Si", 0.1667, 0.3333, 0.3916], ["Si", 0.3333, 0.6667, 0.3916], ["Si", 0.3333, 0.1667, 0.3916], ["Si", 0.5, 0.5, 0.3916], ["Si", 0.6667, 0.8333, 0.3916], ["Si", 0.5, 1.0, 0.3916], ["Si", 0.6667, 0.3333, 0.3916], ["Si", 0.8333, 0.6667, 0.3916], ["Si", 0.8333, 0.1667, 0.3916], ["C", 0.1667, 0.6667, 0.3773], ["C", 0.3333, 0.0, 0.3773], ["C", 0.1667, 0.1667, 0.3773], ["C", 0.3333, 0.5, 0.3773], ["C", 0.5, 0.8333, 0.3773], ["C", 0.5, 0.3333, 0.3773], ["C", 0.6667, 0.6667, 0.3773], ["C", 0.8333, 0.0, 0.3773], ["C", 0.6667, 0.1667, 0.3773], ["C", 0.8333, 0.5, 0.3773], ["C", 0.0, 0.8333, 0.3773], ["C", 0.0, 0.3333, 0.3773], ["H", 0.1667, 0.6667, 0.3532], ["H", 0.3333, 0.0, 0.3532], ["H", 0.1667, 0.1667, 0.3532], ["H", 0.3333, 0.5, 0.3532], ["H", 0.5, 0.8333, 0.3532], ["H", 0.5, 0.3333, 0.3532], ["H", 0.6667, 0.6667, 0.3532], ["H", 0.8333, 0.0, 0.3532], ["H", 0.6667, 0.1667, 0.3532], ["H", 0.8333, 0.5, 0.3532], ["H", 0.0, 0.8333, 0.3532], ["H", 0.0, 0.3333, 0.3532], ["Si", 0.0027, 0.4998, 0.9997], ["Si", 0.166, 0.8323, 0.9991], ["Si", 0.0019, 0.9971, 0.001], ["Si", 0.1699, 0.3335, 0.0004], ["Si", 0.3339, 0.6674, 0.9992], ["Si", 0.3336, 0.1671, 0.9999], ["Si", 0.5046, 0.501, 0.9988], ["Si", 0.6667, 0.8324, 0.9994], ["Si", 0.5023, 0.0032, 0.9989], ["Si", 0.6717, 0.3349, 0.9998], ["Si", 0.835, 0.6681, 0.0012], ["Si", 0.8408, 0.1655, 0.9997], ["C", 0.1685, 0.6673, 0.0136], ["C", 0.334, 0.9998, 0.0131], ["C", 0.1676, 0.1665, 0.0145], ["C", 0.3376, 0.5018, 0.0134], ["C", 0.5006, 0.8351, 0.0131], ["C", 0.5035, 0.3339, 0.0134], ["C", 0.6675, 0.6667, 0.014], ["C", 0.8341, 0.9977, 0.0139], ["C", 0.672, 0.1678, 0.013], ["C", 0.8359, 0.5007, 0.0139], ["C", 0.0017, 0.8316, 0.0151], ["C", 0.003, 0.3335, 0.0141], ["Si", 0.1671, 0.667, 0.0565], ["Si", 0.3331, 0.9995, 0.0563], ["Si", 0.1667, 0.1666, 0.0569], ["Si", 0.3344, 0.5005, 0.0564], ["Si", 0.4997, 0.8336, 0.0563], ["Si", 0.5007, 0.3337, 0.0565], ["Si", 0.6664, 0.6665, 0.0568], ["Si", 0.8331, 0.9993, 0.0567], ["Si", 0.6676, 0.1668, 0.0564], ["Si", 0.8338, 0.5, 0.0568], ["Si", 0.0004, 0.8328, 0.0572], ["Si", 0.0005, 0.3332, 0.0568], ["C", 0.1667, 0.5, 0.071], ["C", 0.3333, 0.8333, 0.071], ["C", 0.1667, 1.0, 0.071], ["C", 0.3333, 0.3333, 0.071], ["C", 0.5, 0.6667, 0.071], ["C", 0.5, 0.1667, 0.071], ["C", 0.6667, 0.5, 0.071], ["C", 0.8333, 0.8333, 0.071], ["C", 0.6667, 1.0, 0.071], ["C", 0.8333, 0.3333, 0.071], ["C", 0.0, 0.6667, 0.071], ["C", 0.0, 0.1667, 0.071], ["Si", 0.1667, 0.5, 0.1138], ["Si", 0.3333, 0.8333, 0.1138], ["Si", 0.1667, 1.0, 0.1138], ["Si", 0.3333, 0.3333, 0.1138], ["Si", 0.5, 0.6667, 0.1138], ["Si", 0.5, 0.1667, 0.1138], ["Si", 0.6667, 0.5, 0.1138], ["Si", 0.8333, 0.8333, 0.1138], ["Si", 0.6667, 1.0, 0.1138], ["Si", 0.8333, 0.3333, 0.1138], ["Si", 0.0, 0.6667, 0.1138], ["Si", 0.0, 0.1667, 0.1138], ["C", 0.1667, 0.6667, 0.128], ["C", 0.3333, 0.0, 0.128], ["C", 0.1667, 0.1667, 0.128], ["C", 0.3333, 0.5, 0.128], ["C", 0.5, 0.8333, 0.128], ["C", 0.5, 0.3333, 0.128], ["C", 0.6667, 0.6667, 0.128], ["C", 0.8333, 0.0, 0.128], ["C", 0.6667, 0.1667, 0.128], ["C", 0.8333, 0.5, 0.128], ["C", 0.0, 0.8333, 0.128], ["C", 0.0, 0.3333, 0.128], ["Si", 0.1667, 0.6667, 0.1707], ["Si", 0.3333, 0.0, 0.1707], ["Si", 0.1667, 0.1667, 0.1707], ["Si", 0.3333, 0.5, 0.1707], ["Si", 0.5, 0.8333, 0.1707], ["Si", 0.5, 0.3333, 0.1707], ["Si", 0.6667, 0.6667, 0.1707], ["Si", 0.8333, 0.0, 0.1707], ["Si", 0.6667, 0.1667, 0.1707], ["Si", 0.8333, 0.5, 0.1707], ["Si", 0.0, 0.8333, 0.1707], ["Si", 0.0, 0.3333, 0.1707], ["C", 1.0, 0.5, 0.1848], ["C", 0.1667, 0.8333, 0.1848], ["C", 0.0, 0.0, 0.1848], ["C", 0.1667, 0.3333, 0.1848], ["C", 0.3333, 0.6667, 0.1848], ["C", 0.3333, 0.1667, 0.1848], ["C", 0.5, 0.5, 0.1848], ["C", 0.6667, 0.8333, 0.1848], ["C", 0.5, 1.0, 0.1848], ["C", 0.6667, 0.3333, 0.1848], ["C", 0.8333, 0.6667, 0.1848], ["C", 0.8333, 0.1667, 0.1848], ["Si", 1.0, 0.5, 0.2275], ["Si", 0.1667, 0.8333, 0.2275], ["Si", 0.0, 0.0, 0.2275], ["Si", 0.1667, 0.3333, 0.2275], ["Si", 0.3333, 0.6667, 0.2275], ["Si", 0.3333, 0.1667, 0.2275], ["Si", 0.5, 0.5, 0.2275], ["Si", 0.6667, 0.8333, 0.2275], ["Si", 0.5, 1.0, 0.2275], ["Si", 0.6667, 0.3333, 0.2275], ["Si", 0.8333, 0.6667, 0.2275], ["Si", 0.8333, 0.1667, 0.2275], ["C", 0.1667, 0.6667, 0.2418], ["C", 0.3333, 0.0, 0.2418], ["C", 0.1667, 0.1667, 0.2418], ["C", 0.3333, 0.5, 0.2418], ["C", 0.5, 0.8333, 0.2418], ["C", 0.5, 0.3333, 0.2418], ["C", 0.6667, 0.6667, 0.2418], ["C", 0.8333, 0.0, 0.2418], ["C", 0.6667, 0.1667, 0.2418], ["C", 0.8333, 0.5, 0.2418], ["C", 0.0, 0.8333, 0.2418], ["C", 0.0, 0.3333, 0.2418], ["H", 0.1667, 0.6667, 0.266], ["H", 0.3333, 0.0, 0.266], ["H", 0.1667, 0.1667, 0.266], ["H", 0.3333, 0.5, 0.266], ["H", 0.5, 0.8333, 0.266], ["H", 0.5, 0.3333, 0.266], ["H", 0.6667, 0.6667, 0.266], ["H", 0.8333, 0.0, 0.266], ["H", 0.6667, 0.1667, 0.266], ["H", 0.8333, 0.5, 0.266], ["H", 0.0, 0.8333, 0.266], ["H", 0.0, 0.3333, 0.266], ["O", 0.3294, 0.5064, 0.9171], ["O", 0.8919, 0.6187, 0.849], ["O", 0.4205, 0.4091, 0.8671], ["O", 0.7568, 0.5112, 0.7961], ["Zr", 0.1398, 0.5025, 0.9303], ["O", 0.0083, 0.498, 0.963], ["Zr", 0.3397, 0.9753, 0.8099], ["Zr", 0.145, 0.389, 0.7447], ["O", 0.6421, 0.8332, 0.6565], ["O", 0.0854, 0.252, 0.7819], ["O", 0.6396, 0.6046, 0.8374], ["Si", 0.6609, 0.1638, 0.6707], ["O", 0.6043, 0.6579, 0.7099], ["O", 0.9813, 0.6704, 0.6995], ["O", 0.5654, 0.0527, 0.8257], ["Zr", 0.5235, 0.4612, 0.7337], ["Zr", 0.4441, 0.6418, 0.8018], ["O", 0.7769, 0.3799, 0.9026], ["O", 0.6292, 0.8389, 0.8135], ["Zr", 0.1966, 0.1166, 0.6938], ["O", 0.8316, 0.9388, 0.8544], ["Zr", 0.2493, 0.2306, 0.7978], ["O", 0.1897, 0.0349, 0.7793], ["O", 0.2852, 0.4406, 0.8173], ["O", 0.5626, 0.1521, 0.8807], ["O", 0.0788, 0.896, 0.8867], ["Si", 0.5353, 0.5789, 0.8671], ["O", 0.648, 0.3767, 0.8501], ["O", 0.3593, 0.1636, 0.8281], ["O", 0.8248, 0.862, 0.7438], ["Zr", 0.604, 0.1726, 0.9303], ["O", 0.2358, 0.175, 0.8988], ["O", 0.0068, 0.4338, 0.7858], ["O", 0.6526, 0.8208, 0.9625], ["Zr", 0.0004, 0.8692, 0.762], ["O", 0.3024, 0.528, 0.7021], ["O", 0.1072, 0.5519, 0.8362], ["O", 0.6599, 0.3059, 0.6566], ["O", 0.3303, 0.0789, 0.7184], ["Si", 0.3306, 0.4283, 0.6776], ["O", 0.0153, 0.4959, 0.6556], ["O", 0.683, 0.3425, 0.9617], ["O", 0.7389, 0.1175, 0.9121], ["O", 0.3223, 0.8978, 0.8599], ["O", 0.5791, 0.8659, 0.7275], ["Zr", 0.4102, 0.2257, 0.8721], ["Si", 0.7188, 0.2984, 0.8706], ["O", 0.5126, 0.317, 0.9155], ["Zr", 0.8397, 0.4473, 0.7615], ["O", 0.3911, 0.3464, 0.6989], ["Zr", 0.4461, 0.9894, 0.7261], ["Zr", 0.3246, 0.3204, 0.9343], ["O", 0.8571, 0.1629, 0.9628], ["O", 0.1255, 0.2324, 0.7185], ["O", 0.1899, 0.3313, 0.6566], ["O", 0.4715, 0.527, 0.656], ["Zr", 0.0233, 0.0442, 0.8756], ["O", 0.1382, 0.8112, 0.8173], ["Zr", 0.503, 0.7067, 0.9314], ["Si", 0.7249, 0.1647, 0.813], ["O", 0.3618, 0.7701, 0.8143], ["Zr", 0.1247, 0.6172, 0.6901], ["O", 0.1806, 0.3384, 0.9633], ["Si", 0.9934, 0.8053, 0.6776], ["Si", 0.8893, 0.1488, 0.9273], ["O", 0.02, 0.2982, 0.9131], ["Zr", 0.4914, 0.8712, 0.8575], ["Zr", 0.0088, 0.8422, 0.9356], ["O", 0.5734, 0.6506, 0.7648], ["O", 0.2839, 0.5947, 0.7686], ["O", 0.8871, 0.6636, 0.9102], ["O", 0.8459, 0.7023, 0.6567], ["O", 0.1365, 0.813, 0.657], ["O", 0.333, 0.1797, 0.9633], ["O", 0.8062, 0.1676, 0.6568], ["O", 0.0044, 0.6795, 0.7651], ["O", 0.15, 0.8271, 0.9618], ["Zr", 0.0654, 0.3489, 0.8233], ["O", 0.8333, 0.6708, 0.9636], ["O", 0.5105, 0.0232, 0.9618], ["O", 0.1042, 0.1888, 0.8408], ["O", 0.6119, 0.6235, 0.9008], ["O", 0.5197, 0.0156, 0.6558], ["O", 0.8145, 0.2697, 0.8448], ["O", 0.8352, 0.1013, 0.8094], ["O", 0.6367, 0.1428, 0.7063], ["Zr", 0.0945, 0.7235, 0.8648], ["O", 0.5063, 0.8432, 0.9018], ["O", 0.9229, 0.0227, 0.9151], ["O", 0.3682, 0.3634, 0.7647], ["O", 0.513, 0.5023, 0.9605], ["O", 0.3188, 0.1558, 0.6562], ["O", 0.0232, 0.4639, 0.7264], ["O", 0.021, 0.9778, 0.658], ["O", 0.3194, 0.6744, 0.6545], ["O", 0.4552, 0.6639, 0.8556], ["O", 0.68, 0.4232, 0.7353], ["Si", 0.8024, 0.9333, 0.8182], ["O", 0.3305, 0.6639, 0.9615], ["Zr", 0.151, 0.6502, 0.7937], ["Zr", 0.7132, 0.5178, 0.9288], ["Zr", 0.4854, 0.7456, 0.6862], ["O", 0.1383, 0.6345, 0.8995], ["O", 0.7233, 0.2482, 0.7834], ["O", 0.3919, 0.9476, 0.7693], ["O", 0.3292, 0.7989, 0.7044], ["Si", 0.7437, 0.5351, 0.8311], ["Si", 0.6562, 0.7759, 0.7385], ["O", 0.0035, 0.9824, 0.9648], ["O", 0.0432, 0.9131, 0.7091], ["O", 0.9046, 0.8888, 0.8001]]}, "definitions": "The barrier for holes is the channel's valence edge less the insulator's, and that for electrons is the insulator's conduction edge less the channel's. By our own rule, the glass's valence edge passes over one filled level for every 20 anions, which in oxides usually puts it 0.2 to 0.7 eV under the highest, and with nitrogen can put it further. Its conduction edge passes over up to as many empty levels that are spread over fewer than ten atoms.", "run_times": ["r²SCAN and HSE06 on the channel's crystal (8 atoms): 8 s on 16 vCPUs (Intel Xeon).", "melt, quench and vibrations of the glass with PET-MAD, 6 runs (102 atoms): 1,764 to 1,959 s each on 4 vCPUs (AMD EPYC).", "r²SCAN relaxation of the glass in the DFT code, 6 runs (102 atoms): 129 to 312 s each on 16 vCPUs (AMD EPYC, Intel Xeon).", "levels of the glass in the DFT code, once with HSE06 and twice with dielectric-dependent PBE0, 6 runs (102 atoms): 191 to 314 s each on 16 vCPUs (AMD EPYC, Intel Xeon).", "melt and quench of the insulator on the channel with PET-MAD, 10 runs (279 atoms): 809 to 1,711 s each on 16 vCPUs (AMD EPYC, Intel Xeon).", "r²SCAN relaxation of the stack in the DFT code, 10 runs (375 atoms): 168 to 806 s each on 16 vCPUs (AMD EPYC, Intel Xeon)."]}